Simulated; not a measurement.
{"material": "amorphous Zr₀.₇Nb₀.₃O₂.₁₅ on 4H-SiC", "family": "amorphous insulators on GaN and silicon carbide", "design": {"channel": "4H-SiC", "host": "Zr", "guest": "Nb", "share": 0.3, "nitrogen": 0}, "what": "one periodic stack of amorphous Zr₀.₇Nb₀.₃O₂.₁₅ and 4H-SiC(0001), with two interfaces", "formula": "Nb8Zr19C120H24O70Si120", "method": "Quenched from the melt with the learned potential PET-MAD, and partly relaxed in r²SCAN with the channel's inner planes held. The barriers use this stack's line-up, HSE06 edges for the channel, and dielectric-dependent PBE0 edges for the vibrating glass. The channel is two mirrored halves, whose backs are capped with hydrogen and face each other across a gap.", "check_against_measurements": {"summary": "Barriers for holes were compared with 18 photoemission values from three groups, mostly of simple oxides on GaN. A change of insulator within one group's values was 0.63 eV off, against 1.03 eV for predicting no change, but among the metal oxides alone it was hardly better than predicting no change. Barriers for electrons failed the same check (1.6 eV off, no better than no change), and oxynitrides, the interface's own dipole and the other properties are unchecked.", "properties": {"barrier for holes": {"bar": "missed, with an error in a change of 0.63 eV, where 0.5 was allowed and predicting no change gives 1.03", "least_change_taken_as_resolved": "0.65 eV"}}, "failed": {"barrier for electrons": "an error in a change of 1.63 eV, against a bar of 0.50 and 1.60 for predicting no change"}}, "known_limit": "Against 12 measured cases on GaN and SiC, ten of this method's conduction edges were within about 0.8 eV, as often high as low. MgO's was about 3 eV too low, and that of an oxide of Al and Ti 1.5 eV too high. So a change in the barrier for electrons between insulators was no better than predicting none.", "caveats": ["By our own rule, a cell is partly crystallised if its cations' strongest Bragg peak is over half a perfect crystal's. Glassy ones have 0.15 to 0.4 of it, and some lie between.", "The hybrid's gaps of these glasses can miss those of real films by about 2 eV either way. Silica's is 9.9 eV against a measured 8.9 (Afanas'ev and Stesmans, 2000), and MgO's barriers on GaN are 2.3 eV for holes and 0.1 for electrons, against a measured 1.2 and 2.8 (Supardan and colleagues, 2019)."], "quench_ps": 13.8, "partly_crystallised": false, "strongest_bragg_peak_of_the_cations": 0.368, "barriers_ev": {"electrons": 0.164, "holes": 1.752}, "r2scan_gap_at_one_k_point_ev": 2.321, "largest_force_left_ev_angstrom": 0.083, "structure_from_learned_potential": {"lattice_angstrom": [[9.228, 5.328, 0.0], [-9.228, 5.328, 0.0], [0.0, 0.0, 43.193]], "sites_fractional": [["Si", 0.0037, 0.5018, 0.6362], ["Si", 0.1683, 0.8376, 0.6342], ["Si", 0.0046, 0.0066, 0.6332], ["Si", 0.1686, 0.3344, 0.6335], ["Si", 0.3312, 0.6666, 0.6344], ["Si", 0.3359, 0.1742, 0.6321], ["Si", 0.5041, 0.5063, 0.634], ["Si", 0.6676, 0.8404, 0.6359], ["Si", 0.5006, 0.0081, 0.6351], ["Si", 0.6677, 0.3382, 0.6343], ["Si", 0.8381, 0.6738, 0.6345], ["Si", 0.8348, 0.1691, 0.6366], ["C", 0.1667, 0.6693, 0.6203], ["C", 0.3342, 0.0046, 0.6198], ["C", 0.169, 0.1707, 0.6182], ["C", 0.3356, 0.5024, 0.6197], ["C", 0.4994, 0.8378, 0.6212], ["C", 0.5034, 0.3399, 0.619], ["C", 0.6702, 0.6738, 0.6205], ["C", 0.8345, 0.0033, 0.6207], ["C", 0.6693, 0.1714, 0.6206], ["C", 0.8367, 0.5042, 0.6211], ["C", 0.0024, 0.838, 0.6196], ["C", 0.0006, 0.3348, 0.6206], ["Si", 0.1664, 0.6668, 0.5765], ["Si", 0.3335, 0.0004, 0.5761], ["Si", 0.1669, 0.1673, 0.5753], ["Si", 0.3337, 0.5002, 0.5761], ["Si", 0.4999, 0.8343, 0.5768], ["Si", 0.5007, 0.3347, 0.5757], ["Si", 0.6674, 0.6683, 0.5764], ["Si", 0.8331, 0.0005, 0.5766], ["Si", 0.6674, 0.1675, 0.5766], ["Si", 0.8341, 0.5005, 0.5767], ["Si", 0.0001, 0.8338, 0.576], ["Si", 0.9995, 0.3334, 0.5767], ["C", 0.1667, 0.5, 0.5617], ["C", 0.3333, 0.8333, 0.5617], ["C", 0.1667, 1.0, 0.5617], ["C", 0.3333, 0.3333, 0.5617], ["C", 0.5, 0.6667, 0.5617], ["C", 0.5, 0.1667, 0.5617], ["C", 0.6667, 0.5, 0.5617], ["C", 0.8333, 0.8333, 0.5617], ["C", 0.6667, 1.0, 0.5617], ["C", 0.8333, 0.3333, 0.5617], ["C", 0.0, 0.6667, 0.5617], ["C", 0.0, 0.1667, 0.5617], ["Si", 0.1667, 0.5, 0.5179], ["Si", 0.3333, 0.8333, 0.5179], ["Si", 0.1667, 1.0, 0.5179], ["Si", 0.3333, 0.3333, 0.5179], ["Si", 0.5, 0.6667, 0.5179], ["Si", 0.5, 0.1667, 0.5179], ["Si", 0.6667, 0.5, 0.5179], ["Si", 0.8333, 0.8333, 0.5179], ["Si", 0.6667, 1.0, 0.5179], ["Si", 0.8333, 0.3333, 0.5179], ["Si", 0.0, 0.6667, 0.5179], ["Si", 0.0, 0.1667, 0.5179], ["C", 0.1667, 0.6667, 0.5033], ["C", 0.3333, 0.0, 0.5033], ["C", 0.1667, 0.1667, 0.5033], ["C", 0.3333, 0.5, 0.5033], ["C", 0.5, 0.8333, 0.5033], ["C", 0.5, 0.3333, 0.5033], ["C", 0.6667, 0.6667, 0.5033], ["C", 0.8333, 0.0, 0.5033], ["C", 0.6667, 0.1667, 0.5033], ["C", 0.8333, 0.5, 0.5033], ["C", 0.0, 0.8333, 0.5033], ["C", 0.0, 0.3333, 0.5033], ["Si", 0.1667, 0.6667, 0.4596], ["Si", 0.3333, 0.0, 0.4596], ["Si", 0.1667, 0.1667, 0.4596], ["Si", 0.3333, 0.5, 0.4596], ["Si", 0.5, 0.8333, 0.4596], ["Si", 0.5, 0.3333, 0.4596], ["Si", 0.6667, 0.6667, 0.4596], ["Si", 0.8333, 0.0, 0.4596], ["Si", 0.6667, 0.1667, 0.4596], ["Si", 0.8333, 0.5, 0.4596], ["Si", 0.0, 0.8333, 0.4596], ["Si", 0.0, 0.3333, 0.4596], ["C", 1.0, 0.5, 0.4451], ["C", 0.1667, 0.8333, 0.4451], ["C", 0.0, 0.0, 0.4451], ["C", 0.1667, 0.3333, 0.4451], ["C", 0.3333, 0.6667, 0.4451], ["C", 0.3333, 0.1667, 0.4451], ["C", 0.5, 0.5, 0.4451], ["C", 0.6667, 0.8333, 0.4451], ["C", 0.5, 1.0, 0.4451], ["C", 0.6667, 0.3333, 0.4451], ["C", 0.8333, 0.6667, 0.4451], ["C", 0.8333, 0.1667, 0.4451], ["Si", 1.0, 0.5, 0.4013], ["Si", 0.1667, 0.8333, 0.4013], ["Si", 0.0, 0.0, 0.4013], ["Si", 0.1667, 0.3333, 0.4013], ["Si", 0.3333, 0.6667, 0.4013], ["Si", 0.3333, 0.1667, 0.4013], ["Si", 0.5, 0.5, 0.4013], ["Si", 0.6667, 0.8333, 0.4013], ["Si", 0.5, 1.0, 0.4013], ["Si", 0.6667, 0.3333, 0.4013], ["Si", 0.8333, 0.6667, 0.4013], ["Si", 0.8333, 0.1667, 0.4013], ["C", 0.1667, 0.6667, 0.3867], ["C", 0.3333, 0.0, 0.3867], ["C", 0.1667, 0.1667, 0.3867], ["C", 0.3333, 0.5, 0.3867], ["C", 0.5, 0.8333, 0.3867], ["C", 0.5, 0.3333, 0.3867], ["C", 0.6667, 0.6667, 0.3867], ["C", 0.8333, 0.0, 0.3867], ["C", 0.6667, 0.1667, 0.3867], ["C", 0.8333, 0.5, 0.3867], ["C", 0.0, 0.8333, 0.3867], ["C", 0.0, 0.3333, 0.3867], ["H", 0.1667, 0.6667, 0.3619], ["H", 0.3333, 0.0, 0.3619], ["H", 0.1667, 0.1667, 0.3619], ["H", 0.3333, 0.5, 0.3619], ["H", 0.5, 0.8333, 0.3619], ["H", 0.5, 0.3333, 0.3619], ["H", 0.6667, 0.6667, 0.3619], ["H", 0.8333, 0.0, 0.3619], ["H", 0.6667, 0.1667, 0.3619], ["H", 0.8333, 0.5, 0.3619], ["H", 0.0, 0.8333, 0.3619], ["H", 0.0, 0.3333, 0.3619], ["Si", 0.0023, 0.5046, 0.0004], ["Si", 0.1662, 0.8367, 0.999], ["Si", 0.0008, 0.0066, 0.9981], ["Si", 0.1669, 0.3384, 0.0027], ["Si", 0.3335, 0.6733, 0.0001], ["Si", 0.3297, 0.1666, 0.9977], ["Si", 0.4936, 0.5004, 0.001], ["Si", 0.6662, 0.8314, 0.0011], ["Si", 0.5028, 0.0032, 0.0016], ["Si", 0.6682, 0.3358, 0.9996], ["Si", 0.8307, 0.6668, 0.9994], ["Si", 0.8359, 0.172, 0.9989], ["C", 0.1667, 0.6714, 0.0144], ["C", 0.333, 0.0022, 0.0137], ["C", 0.1666, 0.1694, 0.0145], ["C", 0.3322, 0.5059, 0.0157], ["C", 0.5013, 0.8351, 0.0153], ["C", 0.498, 0.3335, 0.0131], ["C", 0.6646, 0.6652, 0.0151], ["C", 0.8331, 0.0028, 0.0133], ["C", 0.6693, 0.1703, 0.0147], ["C", 0.8346, 0.5029, 0.0144], ["C", 0.9991, 0.8371, 0.0129], ["C", 0.9992, 0.3367, 0.0151], ["Si", 0.1666, 0.6676, 0.0582], ["Si", 0.3329, 0.0005, 0.0579], ["Si", 0.1667, 0.1666, 0.0581], ["Si", 0.3334, 0.5014, 0.0589], ["Si", 0.5001, 0.8333, 0.0586], ["Si", 0.4994, 0.3328, 0.0576], ["Si", 0.6663, 0.6662, 0.0585], ["Si", 0.8336, 0.0008, 0.0578], ["Si", 0.6675, 0.1675, 0.0583], ["Si", 0.8336, 0.5006, 0.0581], ["Si", 0.9999, 0.8342, 0.0575], ["Si", 0.9993, 0.3337, 0.0586], ["C", 0.1667, 0.5, 0.0727], ["C", 0.3333, 0.8333, 0.0727], ["C", 0.1667, 1.0, 0.0727], ["C", 0.3333, 0.3333, 0.0727], ["C", 0.5, 0.6667, 0.0727], ["C", 0.5, 0.1667, 0.0727], ["C", 0.6667, 0.5, 0.0727], ["C", 0.8333, 0.8333, 0.0727], ["C", 0.6667, 1.0, 0.0727], ["C", 0.8333, 0.3333, 0.0727], ["C", 0.0, 0.6667, 0.0727], ["C", 0.0, 0.1667, 0.0727], ["Si", 0.1667, 0.5, 0.1166], ["Si", 0.3333, 0.8333, 0.1166], ["Si", 0.1667, 1.0, 0.1166], ["Si", 0.3333, 0.3333, 0.1166], ["Si", 0.5, 0.6667, 0.1166], ["Si", 0.5, 0.1667, 0.1166], ["Si", 0.6667, 0.5, 0.1166], ["Si", 0.8333, 0.8333, 0.1166], ["Si", 0.6667, 1.0, 0.1166], ["Si", 0.8333, 0.3333, 0.1166], ["Si", 0.0, 0.6667, 0.1166], ["Si", 0.0, 0.1667, 0.1166], ["C", 0.1667, 0.6667, 0.1312], ["C", 0.3333, 0.0, 0.1312], ["C", 0.1667, 0.1667, 0.1312], ["C", 0.3333, 0.5, 0.1312], ["C", 0.5, 0.8333, 0.1312], ["C", 0.5, 0.3333, 0.1312], ["C", 0.6667, 0.6667, 0.1312], ["C", 0.8333, 0.0, 0.1312], ["C", 0.6667, 0.1667, 0.1312], ["C", 0.8333, 0.5, 0.1312], ["C", 0.0, 0.8333, 0.1312], ["C", 0.0, 0.3333, 0.1312], ["Si", 0.1667, 0.6667, 0.1749], ["Si", 0.3333, 0.0, 0.1749], ["Si", 0.1667, 0.1667, 0.1749], ["Si", 0.3333, 0.5, 0.1749], ["Si", 0.5, 0.8333, 0.1749], ["Si", 0.5, 0.3333, 0.1749], ["Si", 0.6667, 0.6667, 0.1749], ["Si", 0.8333, 0.0, 0.1749], ["Si", 0.6667, 0.1667, 0.1749], ["Si", 0.8333, 0.5, 0.1749], ["Si", 0.0, 0.8333, 0.1749], ["Si", 0.0, 0.3333, 0.1749], ["C", 1.0, 0.5, 0.1893], ["C", 0.1667, 0.8333, 0.1893], ["C", 0.0, 0.0, 0.1893], ["C", 0.1667, 0.3333, 0.1893], ["C", 0.3333, 0.6667, 0.1893], ["C", 0.3333, 0.1667, 0.1893], ["C", 0.5, 0.5, 0.1893], ["C", 0.6667, 0.8333, 0.1893], ["C", 0.5, 1.0, 0.1893], ["C", 0.6667, 0.3333, 0.1893], ["C", 0.8333, 0.6667, 0.1893], ["C", 0.8333, 0.1667, 0.1893], ["Si", 1.0, 0.5, 0.2332], ["Si", 0.1667, 0.8333, 0.2332], ["Si", 0.0, 0.0, 0.2332], ["Si", 0.1667, 0.3333, 0.2332], ["Si", 0.3333, 0.6667, 0.2332], ["Si", 0.3333, 0.1667, 0.2332], ["Si", 0.5, 0.5, 0.2332], ["Si", 0.6667, 0.8333, 0.2332], ["Si", 0.5, 1.0, 0.2332], ["Si", 0.6667, 0.3333, 0.2332], ["Si", 0.8333, 0.6667, 0.2332], ["Si", 0.8333, 0.1667, 0.2332], ["C", 0.1667, 0.6667, 0.2478], ["C", 0.3333, 0.0, 0.2478], ["C", 0.1667, 0.1667, 0.2478], ["C", 0.3333, 0.5, 0.2478], ["C", 0.5, 0.8333, 0.2478], ["C", 0.5, 0.3333, 0.2478], ["C", 0.6667, 0.6667, 0.2478], ["C", 0.8333, 0.0, 0.2478], ["C", 0.6667, 0.1667, 0.2478], ["C", 0.8333, 0.5, 0.2478], ["C", 0.0, 0.8333, 0.2478], ["C", 0.0, 0.3333, 0.2478], ["H", 0.1667, 0.6667, 0.2725], ["H", 0.3333, 0.0, 0.2725], ["H", 0.1667, 0.1667, 0.2725], ["H", 0.3333, 0.5, 0.2725], ["H", 0.5, 0.8333, 0.2725], ["H", 0.5, 0.3333, 0.2725], ["H", 0.6667, 0.6667, 0.2725], ["H", 0.8333, 0.0, 0.2725], ["H", 0.6667, 0.1667, 0.2725], ["H", 0.8333, 0.5, 0.2725], ["H", 0.0, 0.8333, 0.2725], ["H", 0.0, 0.3333, 0.2725], ["Nb", 0.2893, 0.397, 0.9293], ["Zr", 0.7107, 0.0208, 0.7107], ["O", 0.3956, 0.2475, 0.8279], ["O", 0.5443, 0.7129, 0.9114], ["O", 0.1633, 0.8358, 0.9601], ["O", 0.633, 0.7718, 0.8509], ["O", 0.8456, 0.6788, 0.6729], ["Zr", 0.4674, 0.31, 0.8714], ["O", 0.6578, 0.8133, 0.9628], ["O", 0.8963, 0.4198, 0.8474], ["O", 0.9275, 0.2736, 0.9016], ["O", 0.5163, 0.997, 0.9641], ["O", 0.6962, 0.012, 0.9157], ["O", 0.5226, 0.8499, 0.7268], ["O", 0.155, 0.8323, 0.9012], ["O", 0.6522, 0.3443, 0.6724], ["O", 0.1025, 0.6542, 0.7949], ["O", 0.2894, 0.5346, 0.7949], ["Zr", 0.976, 0.9965, 0.7701], ["Nb", 0.5862, 0.3724, 0.801], ["O", 0.755, 0.648, 0.8918], ["Zr", 0.2986, 0.6861, 0.7701], ["Zr", 0.8367, 0.8433, 0.8619], ["O", 0.9949, 0.8041, 0.77], ["O", 0.3343, 0.1082, 0.8917], ["Nb", 0.6779, 0.5301, 0.7026], ["O", 0.3344, 0.6924, 0.9621], ["Zr", 0.6518, 0.6222, 0.932], ["O", 0.6568, 0.8469, 0.6742], ["O", 0.9328, 0.702, 0.8487], ["O", 0.692, 0.357, 0.8983], ["O", 0.6511, 0.4376, 0.8444], ["O", 0.4497, 0.8608, 0.7892], ["Zr", 0.3266, 0.9197, 0.8678], ["Zr", 0.276, 0.348, 0.81], ["O", 0.7818, 0.4999, 0.7882], ["O", 0.3247, 0.1043, 0.7221], ["O", 0.9803, 0.3934, 0.7409], ["Zr", 0.1673, 0.0077, 0.9259], ["Nb", 0.5053, 0.1775, 0.7033], ["O", 0.3092, 0.1525, 0.9601], ["O", 0.3245, 0.7393, 0.8533], ["Zr", 0.0413, 0.7788, 0.7093], ["O", 0.0175, 0.4973, 0.6739], ["Zr", 0.4352, 0.6497, 0.8684], ["O", 0.5669, 0.1989, 0.7866], ["O", 0.2518, 0.5279, 0.9091], ["O", 0.8757, 0.0457, 0.8711], ["Zr", 0.1697, 0.6827, 0.9288], ["Zr", 0.1206, 0.4378, 0.7063], ["Zr", 0.9191, 0.0911, 0.9198], ["O", 0.3043, 0.5646, 0.7307], ["Zr", 0.918, 0.236, 0.8509], ["O", 0.2164, 0.9238, 0.8282], ["Nb", 0.5392, 0.8742, 0.9352], ["O", 0.3817, 0.8357, 0.9095], ["O", 0.6378, 0.6492, 0.7249], ["O", 0.3907, 0.4537, 0.8543], ["O", 0.8538, 0.1908, 0.9607], ["O", 0.523, 0.5249, 0.6723], ["O", 0.8605, 0.5876, 0.7239], ["O", 0.8288, 0.1578, 0.6744], ["O", 0.967, 0.5492, 0.9066], ["O", 0.5665, 0.3623, 0.7247], ["O", 0.6845, 0.337, 0.9623], ["O", 0.0052, 0.0209, 0.9602], ["Nb", 0.0429, 0.7897, 0.8122], ["O", 0.3419, 0.1906, 0.6701], ["O", 0.1743, 0.3558, 0.965], ["O", 0.1408, 0.1676, 0.7849], ["O", 0.5028, 0.0335, 0.6728], ["O", 0.8329, 0.0204, 0.7445], ["O", 0.1632, 0.8401, 0.6721], ["O", 0.0107, 0.5111, 0.9618], ["O", 0.3233, 0.6457, 0.6719], ["O", 0.4734, 0.5003, 0.963], ["Zr", 0.9476, 0.5391, 0.7607], ["Zr", 0.4821, 0.681, 0.7033], ["O", 0.0261, 0.0232, 0.6707], ["O", 0.4753, 0.434, 0.7828], ["O", 0.6308, 0.1461, 0.7264], ["Zr", 0.8382, 0.3548, 0.9324], ["Nb", 0.1758, 0.1418, 0.7007], ["Nb", 0.8307, 0.5128, 0.8723], ["O", 0.1087, 0.307, 0.8376], ["O", 0.9341, 0.904, 0.8171], ["O", 0.4696, 0.428, 0.9102], ["O", 0.9638, 0.9287, 0.9055], ["Zr", 0.5841, 0.047, 0.8093], ["O", 0.5219, 0.0652, 0.8514], ["O", 0.7917, 0.1258, 0.8146], ["O", 0.1598, 0.2135, 0.9131], ["O", 0.1402, 0.6958, 0.7347], ["O", 0.1429, 0.2588, 0.725], ["O", 0.0521, 0.965, 0.7251], ["O", 0.1711, 0.3236, 0.6714], ["O", 0.8107, 0.6568, 0.9618]]}, "structure_after_r2scan": {"lattice_angstrom": [[9.228, 5.328, 0.0], [-9.228, 5.328, 0.0], [0.0, 0.0, 43.193]], "sites_fractional": [["Si", 0.0036, 0.5048, 0.6355], ["Si", 0.1695, 0.838, 0.6335], ["Si", 0.0046, 0.0053, 0.634], ["Si", 0.1679, 0.3375, 0.6339], ["Si", 0.3334, 0.6674, 0.6348], ["Si", 0.3353, 0.1714, 0.6332], ["Si", 0.5032, 0.5047, 0.6338], ["Si", 0.6701, 0.8395, 0.6353], ["Si", 0.5022, 0.0056, 0.6341], ["Si", 0.667, 0.3354, 0.634], ["Si", 0.8361, 0.67, 0.6343], ["Si", 0.836, 0.1693, 0.6357], ["C", 0.1688, 0.67, 0.6201], ["C", 0.3354, 0.004, 0.6195], ["C", 0.1693, 0.1715, 0.6194], ["C", 0.3361, 0.503, 0.6197], ["C", 0.5011, 0.8364, 0.621], ["C", 0.502, 0.3375, 0.6195], ["C", 0.6701, 0.672, 0.6204], ["C", 0.8361, 0.0032, 0.6204], ["C", 0.6698, 0.1703, 0.6201], ["C", 0.8355, 0.5024, 0.6207], ["C", 0.0015, 0.8363, 0.6198], ["C", 0.0005, 0.337, 0.6204], ["Si", 0.167, 0.6669, 0.5763], ["Si", 0.3336, 0.0004, 0.576], ["Si", 0.1671, 0.1675, 0.576], ["Si", 0.3338, 0.5003, 0.5762], ["Si", 0.5, 0.8337, 0.5767], ["Si", 0.5, 0.334, 0.576], ["Si", 0.6675, 0.668, 0.5764], ["Si", 0.8336, 0.0003, 0.5765], ["Si", 0.6675, 0.1674, 0.5764], ["Si", 0.8339, 0.5, 0.5765], ["Si", 0.9998, 0.8336, 0.5762], ["Si", 0.9995, 0.3339, 0.5766], ["C", 0.1667, 0.5, 0.5617], ["C", 0.3333, 0.8333, 0.5617], ["C", 0.1667, 1.0, 0.5617], ["C", 0.3333, 0.3333, 0.5617], ["C", 0.5, 0.6667, 0.5617], ["C", 0.5, 0.1667, 0.5617], ["C", 0.6667, 0.5, 0.5617], ["C", 0.8333, 0.8333, 0.5617], ["C", 0.6667, 1.0, 0.5617], ["C", 0.8333, 0.3333, 0.5617], ["C", 0.0, 0.6667, 0.5617], ["C", 0.0, 0.1667, 0.5617], ["Si", 0.1667, 0.5, 0.5179], ["Si", 0.3333, 0.8333, 0.5179], ["Si", 0.1667, 1.0, 0.5179], ["Si", 0.3333, 0.3333, 0.5179], ["Si", 0.5, 0.6667, 0.5179], ["Si", 0.5, 0.1667, 0.5179], ["Si", 0.6667, 0.5, 0.5179], ["Si", 0.8333, 0.8333, 0.5179], ["Si", 0.6667, 1.0, 0.5179], ["Si", 0.8333, 0.3333, 0.5179], ["Si", 0.0, 0.6667, 0.5179], ["Si", 0.0, 0.1667, 0.5179], ["C", 0.1667, 0.6667, 0.5033], ["C", 0.3333, 0.0, 0.5033], ["C", 0.1667, 0.1667, 0.5033], ["C", 0.3333, 0.5, 0.5033], ["C", 0.5, 0.8333, 0.5033], ["C", 0.5, 0.3333, 0.5033], ["C", 0.6667, 0.6667, 0.5033], ["C", 0.8333, 0.0, 0.5033], ["C", 0.6667, 0.1667, 0.5033], ["C", 0.8333, 0.5, 0.5033], ["C", 0.0, 0.8333, 0.5033], ["C", 0.0, 0.3333, 0.5033], ["Si", 0.1667, 0.6667, 0.4596], ["Si", 0.3333, 0.0, 0.4596], ["Si", 0.1667, 0.1667, 0.4596], ["Si", 0.3333, 0.5, 0.4596], ["Si", 0.5, 0.8333, 0.4596], ["Si", 0.5, 0.3333, 0.4596], ["Si", 0.6667, 0.6667, 0.4596], ["Si", 0.8333, 0.0, 0.4596], ["Si", 0.6667, 0.1667, 0.4596], ["Si", 0.8333, 0.5, 0.4596], ["Si", 0.0, 0.8333, 0.4596], ["Si", 0.0, 0.3333, 0.4596], ["C", 1.0, 0.5, 0.4451], ["C", 0.1667, 0.8333, 0.4451], ["C", 0.0, 0.0, 0.4451], ["C", 0.1667, 0.3333, 0.4451], ["C", 0.3333, 0.6667, 0.4451], ["C", 0.3333, 0.1667, 0.4451], ["C", 0.5, 0.5, 0.4451], ["C", 0.6667, 0.8333, 0.4451], ["C", 0.5, 1.0, 0.4451], ["C", 0.6667, 0.3333, 0.4451], ["C", 0.8333, 0.6667, 0.4451], ["C", 0.8333, 0.1667, 0.4451], ["Si", 1.0, 0.5, 0.4013], ["Si", 0.1667, 0.8333, 0.4013], ["Si", 0.0, 0.0, 0.4013], ["Si", 0.1667, 0.3333, 0.4013], ["Si", 0.3333, 0.6667, 0.4013], ["Si", 0.3333, 0.1667, 0.4013], ["Si", 0.5, 0.5, 0.4013], ["Si", 0.6667, 0.8333, 0.4013], ["Si", 0.5, 1.0, 0.4013], ["Si", 0.6667, 0.3333, 0.4013], ["Si", 0.8333, 0.6667, 0.4013], ["Si", 0.8333, 0.1667, 0.4013], ["C", 0.1667, 0.6667, 0.3867], ["C", 0.3333, 0.0, 0.3867], ["C", 0.1667, 0.1667, 0.3867], ["C", 0.3333, 0.5, 0.3867], ["C", 0.5, 0.8333, 0.3867], ["C", 0.5, 0.3333, 0.3867], ["C", 0.6667, 0.6667, 0.3867], ["C", 0.8333, 0.0, 0.3867], ["C", 0.6667, 0.1667, 0.3867], ["C", 0.8333, 0.5, 0.3867], ["C", 0.0, 0.8333, 0.3867], ["C", 0.0, 0.3333, 0.3867], ["H", 0.1667, 0.6667, 0.3619], ["H", 0.3333, 0.0, 0.3619], ["H", 0.1667, 0.1667, 0.3619], ["H", 0.3333, 0.5, 0.3619], ["H", 0.5, 0.8333, 0.3619], ["H", 0.5, 0.3333, 0.3619], ["H", 0.6667, 0.6667, 0.3619], ["H", 0.8333, 0.0, 0.3619], ["H", 0.6667, 0.1667, 0.3619], ["H", 0.8333, 0.5, 0.3619], ["H", 0.0, 0.8333, 0.3619], ["H", 0.0, 0.3333, 0.3619], ["Si", 0.9983, 0.4959, 0.0007], ["Si", 0.1633, 0.8281, 0.9991], ["Si", 0.998, 0.9977, 0.9987], ["Si", 0.1637, 0.3304, 0.0027], ["Si", 0.3305, 0.6647, 0.0005], ["Si", 0.3268, 0.1607, 0.9974], ["Si", 0.4921, 0.4934, 0.0011], ["Si", 0.6635, 0.8252, 0.0014], ["Si", 0.4993, 0.9952, 0.0007], ["Si", 0.667, 0.3296, 0.9993], ["Si", 0.8279, 0.6604, 0.9996], ["Si", 0.8328, 0.1623, 1.0], ["C", 0.1638, 0.6637, 0.0144], ["C", 0.3307, 0.9963, 0.013], ["C", 0.164, 0.1627, 0.0146], ["C", 0.3299, 0.4985, 0.0156], ["C", 0.4984, 0.8289, 0.0153], ["C", 0.4967, 0.3272, 0.013], ["C", 0.6622, 0.6595, 0.0152], ["C", 0.831, 0.9952, 0.0139], ["C", 0.6659, 0.1631, 0.0143], ["C", 0.8322, 0.4971, 0.0145], ["C", 0.9973, 0.83, 0.0131], ["C", 0.9966, 0.3296, 0.0152], ["Si", 0.166, 0.6663, 0.0583], ["Si", 0.3326, 0.9996, 0.0576], ["Si", 0.1663, 0.1655, 0.0581], ["Si", 0.333, 0.5003, 0.0588], ["Si", 0.4996, 0.8324, 0.0586], ["Si", 0.4992, 0.3316, 0.0575], ["Si", 0.6658, 0.6651, 0.0585], ["Si", 0.8331, 0.9994, 0.058], ["Si", 0.6667, 0.1661, 0.0581], ["Si", 0.8332, 0.4996, 0.0581], ["Si", 0.9996, 0.8328, 0.0576], ["Si", 0.999, 0.3326, 0.0586], ["C", 0.1667, 0.5, 0.0727], ["C", 0.3333, 0.8333, 0.0727], ["C", 0.1667, 1.0, 0.0727], ["C", 0.3333, 0.3333, 0.0727], ["C", 0.5, 0.6667, 0.0727], ["C", 0.5, 0.1667, 0.0727], ["C", 0.6667, 0.5, 0.0727], ["C", 0.8333, 0.8333, 0.0727], ["C", 0.6667, 1.0, 0.0727], ["C", 0.8333, 0.3333, 0.0727], ["C", 0.0, 0.6667, 0.0727], ["C", 0.0, 0.1667, 0.0727], ["Si", 0.1667, 0.5, 0.1166], ["Si", 0.3333, 0.8333, 0.1166], ["Si", 0.1667, 1.0, 0.1166], ["Si", 0.3333, 0.3333, 0.1166], ["Si", 0.5, 0.6667, 0.1166], ["Si", 0.5, 0.1667, 0.1166], ["Si", 0.6667, 0.5, 0.1166], ["Si", 0.8333, 0.8333, 0.1166], ["Si", 0.6667, 1.0, 0.1166], ["Si", 0.8333, 0.3333, 0.1166], ["Si", 0.0, 0.6667, 0.1166], ["Si", 0.0, 0.1667, 0.1166], ["C", 0.1667, 0.6667, 0.1312], ["C", 0.3333, 0.0, 0.1312], ["C", 0.1667, 0.1667, 0.1312], ["C", 0.3333, 0.5, 0.1312], ["C", 0.5, 0.8333, 0.1312], ["C", 0.5, 0.3333, 0.1312], ["C", 0.6667, 0.6667, 0.1312], ["C", 0.8333, 0.0, 0.1312], ["C", 0.6667, 0.1667, 0.1312], ["C", 0.8333, 0.5, 0.1312], ["C", 0.0, 0.8333, 0.1312], ["C", 0.0, 0.3333, 0.1312], ["Si", 0.1667, 0.6667, 0.1749], ["Si", 0.3333, 0.0, 0.1749], ["Si", 0.1667, 0.1667, 0.1749], ["Si", 0.3333, 0.5, 0.1749], ["Si", 0.5, 0.8333, 0.1749], ["Si", 0.5, 0.3333, 0.1749], ["Si", 0.6667, 0.6667, 0.1749], ["Si", 0.8333, 0.0, 0.1749], ["Si", 0.6667, 0.1667, 0.1749], ["Si", 0.8333, 0.5, 0.1749], ["Si", 0.0, 0.8333, 0.1749], ["Si", 0.0, 0.3333, 0.1749], ["C", 1.0, 0.5, 0.1893], ["C", 0.1667, 0.8333, 0.1893], ["C", 0.0, 0.0, 0.1893], ["C", 0.1667, 0.3333, 0.1893], ["C", 0.3333, 0.6667, 0.1893], ["C", 0.3333, 0.1667, 0.1893], ["C", 0.5, 0.5, 0.1893], ["C", 0.6667, 0.8333, 0.1893], ["C", 0.5, 1.0, 0.1893], ["C", 0.6667, 0.3333, 0.1893], ["C", 0.8333, 0.6667, 0.1893], ["C", 0.8333, 0.1667, 0.1893], ["Si", 1.0, 0.5, 0.2332], ["Si", 0.1667, 0.8333, 0.2332], ["Si", 0.0, 0.0, 0.2332], ["Si", 0.1667, 0.3333, 0.2332], ["Si", 0.3333, 0.6667, 0.2332], ["Si", 0.3333, 0.1667, 0.2332], ["Si", 0.5, 0.5, 0.2332], ["Si", 0.6667, 0.8333, 0.2332], ["Si", 0.5, 1.0, 0.2332], ["Si", 0.6667, 0.3333, 0.2332], ["Si", 0.8333, 0.6667, 0.2332], ["Si", 0.8333, 0.1667, 0.2332], ["C", 0.1667, 0.6667, 0.2478], ["C", 0.3333, 0.0, 0.2478], ["C", 0.1667, 0.1667, 0.2478], ["C", 0.3333, 0.5, 0.2478], ["C", 0.5, 0.8333, 0.2478], ["C", 0.5, 0.3333, 0.2478], ["C", 0.6667, 0.6667, 0.2478], ["C", 0.8333, 0.0, 0.2478], ["C", 0.6667, 0.1667, 0.2478], ["C", 0.8333, 0.5, 0.2478], ["C", 0.0, 0.8333, 0.2478], ["C", 0.0, 0.3333, 0.2478], ["H", 0.1667, 0.6667, 0.2725], ["H", 0.3333, 0.0, 0.2725], ["H", 0.1667, 0.1667, 0.2725], ["H", 0.3333, 0.5, 0.2725], ["H", 0.5, 0.8333, 0.2725], ["H", 0.5, 0.3333, 0.2725], ["H", 0.6667, 0.6667, 0.2725], ["H", 0.8333, 0.0, 0.2725], ["H", 0.6667, 0.1667, 0.2725], ["H", 0.8333, 0.5, 0.2725], ["H", 0.0, 0.8333, 0.2725], ["H", 0.0, 0.3333, 0.2725], ["Nb", 0.2836, 0.3513, 0.9309], ["Zr", 0.7338, 0.0227, 0.7097], ["O", 0.3824, 0.1845, 0.8311], ["O", 0.5525, 0.6939, 0.9108], ["O", 0.1593, 0.819, 0.9601], ["O", 0.6209, 0.7167, 0.8494], ["O", 0.8385, 0.6617, 0.6728], ["Zr", 0.4628, 0.2683, 0.8736], ["O", 0.655, 0.8064, 0.9632], ["O", 0.8896, 0.3662, 0.8472], ["O", 0.9236, 0.234, 0.9019], ["O", 0.5069, 0.98, 0.9631], ["O", 0.6829, 0.9948, 0.9163], ["O", 0.5433, 0.8613, 0.7248], ["O", 0.1411, 0.7932, 0.9011], ["O", 0.6515, 0.336, 0.6722], ["O", 0.0807, 0.5937, 0.7947], ["O", 0.2626, 0.4551, 0.7969], ["Zr", 0.9606, 0.9351, 0.7686], ["Nb", 0.5641, 0.2932, 0.802], ["O", 0.7451, 0.5993, 0.8914], ["Zr", 0.2737, 0.6121, 0.7744], ["Zr", 0.8219, 0.7921, 0.8623], ["O", 0.9639, 0.7328, 0.7716], ["O", 0.3298, 0.065, 0.8927], ["Nb", 0.6619, 0.5081, 0.7026], ["O", 0.3292, 0.6767, 0.9624], ["Zr", 0.6471, 0.592, 0.9316], ["O", 0.666, 0.8446, 0.6737], ["O", 0.9209, 0.6471, 0.8487], ["O", 0.6845, 0.3093, 0.8983], ["O", 0.6406, 0.3797, 0.8442], ["O", 0.4441, 0.7802, 0.7896], ["Zr", 0.3161, 0.8737, 0.8677], ["Zr", 0.2582, 0.2734, 0.8116], ["O", 0.7561, 0.4123, 0.7869], ["O", 0.3345, 0.0537, 0.7225], ["O", 0.9821, 0.3574, 0.7388], ["Zr", 0.1572, 0.9749, 0.9259], ["Nb", 0.5119, 0.1595, 0.7033], ["O", 0.3038, 0.1502, 0.9596], ["O", 0.3159, 0.6897, 0.8541], ["Zr", 0.0269, 0.7154, 0.7035], ["O", 0.0178, 0.5207, 0.674], ["Zr", 0.4249, 0.5989, 0.8696], ["O", 0.5356, 0.1144, 0.7881], ["O", 0.2603, 0.4897, 0.9099], ["O", 0.845, 0.9881, 0.8734], ["Zr", 0.1604, 0.6541, 0.9298], ["Zr", 0.1285, 0.451, 0.7048], ["Zr", 0.9036, 0.0511, 0.9209], ["O", 0.3149, 0.5506, 0.7313], ["Zr", 0.9039, 0.1786, 0.8514], ["O", 0.2083, 0.8681, 0.827], ["Nb", 0.5303, 0.8512, 0.9356], ["O", 0.3693, 0.797, 0.9094], ["O", 0.6379, 0.6393, 0.7251], ["O", 0.3807, 0.401, 0.8553], ["O", 0.847, 0.169, 0.9616], ["O", 0.5201, 0.5203, 0.6722], ["O", 0.8382, 0.5384, 0.7229], ["O", 0.8349, 0.161, 0.6733], ["O", 0.9619, 0.5068, 0.9054], ["O", 0.5385, 0.3395, 0.7229], ["O", 0.687, 0.3309, 0.9619], ["O", 0.9985, 0.9999, 0.9606], ["Nb", 0.0296, 0.7364, 0.8126], ["O", 0.3385, 0.1733, 0.6715], ["O", 0.1678, 0.3372, 0.9649], ["O", 0.13, 0.0985, 0.7842], ["O", 0.507, 0.0242, 0.672], ["O", 0.8432, 0.9917, 0.743], ["O", 0.1647, 0.8412, 0.6715], ["O", 0.0037, 0.4927, 0.9621], ["O", 0.3287, 0.6531, 0.6728], ["O", 0.4718, 0.4858, 0.9631], ["Zr", 0.9255, 0.4869, 0.7592], ["Zr", 0.4915, 0.6855, 0.7036], ["O", 0.0248, 0.019, 0.6715], ["O", 0.4562, 0.3574, 0.784], ["O", 0.657, 0.1548, 0.7251], ["Zr", 0.8322, 0.3213, 0.933], ["Nb", 0.1746, 0.0797, 0.7031], ["Nb", 0.8225, 0.4603, 0.8712], ["O", 0.0918, 0.2234, 0.8399], ["O", 0.9238, 0.8505, 0.8182], ["O", 0.4685, 0.3921, 0.9117], ["O", 0.9549, 0.89, 0.9069], ["Zr", 0.571, 0.9713, 0.8096], ["O", 0.5142, 0.0023, 0.8512], ["O", 0.7805, 0.0667, 0.8148], ["O", 0.1489, 0.1733, 0.9128], ["O", 0.1223, 0.6374, 0.7317], ["O", 0.1654, 0.2148, 0.7232], ["O", 0.0415, 0.897, 0.7254], ["O", 0.1647, 0.3459, 0.6713], ["O", 0.8075, 0.6481, 0.9621]]}, "definitions": "The barrier for holes is the channel's valence edge less the insulator's, and that for electrons is the insulator's conduction edge less the channel's. By our own rule, the glass's valence edge passes over one filled level for every 20 anions, which in oxides usually puts it 0.2 to 0.7 eV under the highest, and with nitrogen can put it further. Its conduction edge passes over up to as many empty levels that are spread over fewer than ten atoms.", "run_times": ["r²SCAN and HSE06 on the channel's crystal (8 atoms): 8 s on 16 vCPUs (Intel Xeon).", "melt, quench and vibrations of the glass with PET-MAD, 6 runs (104 atoms): 1,535 to 2,185 s each on 4 vCPUs (AMD EPYC).", "r²SCAN relaxation of the glass in the DFT code, 6 runs (104 atoms): 171 to 678 s each on 16 vCPUs (AMD EPYC, Intel Xeon).", "levels of the glass in the DFT code, once with HSE06 and twice with dielectric-dependent PBE0, 6 runs (104 atoms): 225 to 460 s each on 16 vCPUs (AMD EPYC, Intel Xeon).", "melt and quench of the insulator on the channel with PET-MAD, 10 runs (265 atoms): 949 to 1,619 s each on 16 vCPUs (AMD EPYC).", "r²SCAN relaxation of the stack in the DFT code, 10 runs (361 atoms): 207 to 441 s each on 16 vCPUs (AMD EPYC, Intel Xeon)."]}